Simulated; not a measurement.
{"material": "Im-3m Fe(110) on I4/mmm TiAl₃(101)", "family": "joints between two conductors", "design": {"substrate": "TiAl3", "film": "Fe", "fit": 1}, "method": "One abrupt interface between two stoichiometric slabs in vacuum, at 0 K, with the film strained to the substrate. Indices are on the axes of each space group's standard setting. Each crystal was relaxed beforehand in r²SCAN+rVV10 in VASP. The learned potential PET-MAD ranked its faces and endings, and with D3 chose the arrangement, and but for magnetic metals and some other magnets set the film's thinning and inner displacements and each slab's far face, which DFT holds as they are. r²SCAN+rVV10 in our DFT code (PAW, 480 eV, dipole correction) relaxed up to 6 Å on each side of the interface, and the same atoms of each slab alone, for up to three pairs of endings. The values are those of the pair with the highest work of separation less the cost of its two cuts, which is the potential's less what the bare slabs gain in DFT.", "check_against_measurements": {"summary": "The works were compared with published values for 30 pairs. The 6 pairs of solid elements, whose values rest on estimated surface energies, were 0.27 J/m² off (root mean square), but the 24 of a metal on a carbide, nitride or boride, mostly measured as liquid drops and then raised by 28% (the median by which the solid metals' calculated surface energies exceed their liquids' measured surface tensions), were 1.3 J/m² too high on average, and their differences hardly beat predicting none (1.15 against 1.26 J/m²). The work functions of 41 faces, nearly all of elements, were 0.31 eV off, and 0.11 eV too low on average. Works between other compounds, and the distance, are unchecked. About a fifth of the library was added after this comparison: most of its magnets, ordered alloys and semimetals, every crystal of over 24 atoms, and those with Pr, Nd or a noble gas.", "properties": {"work of separation": {"bar": "missed, with an error in a change of 1.18 J/m², against a bar of 0.45 and 1.44 for predicting no change", "least_change_taken_as_resolved": "1.45 J/m²"}, "contact potential": {"bar": "missed, with an error in a change of 0.41 eV, against a bar of 0.30 and 0.82 for predicting no change", "least_change_taken_as_resolved": "0.45 eV"}}}, "warnings": ["Nothing tests how far the two crystals would react in time, or whether this interface could be grown. Other faces, endings or oxygen contents can give very different values."], "substrate": {"formula": "TiAl3", "space_group": "I4/mmm", "lattice_lengths_A": [3.816, 3.816, 8.548], "face": "(101)", "cells_in_the_ending": 1, "outer_planes_before_relaxing": "Al, Ti at 0.9 Å, Al at 1.7 Å, Al at 2.6 Å", "on_the_relaxed_bare_face": "each element's outermost atom lies at a depth of 0.0 Å for Al and 0.8 Å for Ti", "bare_work_function_eV": 4.47}, "film": {"formula": "Fe", "space_group": "Im-3m", "lattice_lengths_A": [2.855, 2.855, 2.855], "face": "(110)", "cells_in_the_ending": 1, "outer_planes_before_relaxing": "Fe, Fe at 2.0 Å", "note": "The lattice lengths are the unstrained crystal's, and the bare levels the strained film's.", "bare_work_function_eV": 4.87}, "fit": "6 cells of Fe(110) on 2 of TiAl₃(101), with [1-1-1] along [11-1], in 35.7 Å² and 68 atoms; the film is strained by +4.3% and −0.9% in the plane and −1.8% along its normal", "values": {"work_of_separation_J_per_m2": 4.06, "shortest_distance_across_A": 2.37, "contact_potential_eV": 0.4}, "standard_errors": {}, "definitions": {"work_of_separation_J_per_m2": "The energy to part the interface into two relaxed slabs, with the film still strained.", "shortest_distance_across_A": "The shortest distance between an atom of the substrate and one of the film.", "contact_potential_eV": "The film's work function less the substrate's, on the bare faces that join."}, "search": ["the learned potential PET-MAD, with D3's dispersion, relaxed 32 placings of 2 pairs of endings, and has a work of separation of 4.50 J/m² for this one", "TiAl₃ ends, before relaxing and in one cell of its face, in Al, Ti at 0.9 Å, Al at 1.7 Å, Al at 2.6 Å", "the potential has no spin, and was given Cr in place of Fe", "in the search, ferromagnetic Fe kept its bulk's structure throughout"], "other_endings": ["in the same DFT with TiAl₃ ending in Al, Al at 0.9 Å, Ti at 1.7 Å, Al at 2.6 Å, which ranks 0.58 J/m² behind: contact potential +0.80 eV and work of separation 3.48 J/m², with a bare work function of 4.07 eV for TiAl₃ and Fe–Al nearest across (its joined cell's furthest atom, of Al, moved 0.49 Å)"], "bonding": "shortest distance across 2.37 Å (Fe–Al, the film's atom first); contacts within 1.17 times their covalent radii and 0.7 Å of both atoms' shortest: Fe–Al 19.6 per nm² at 2.37–2.90 Å, Fe–Ti 16.8 per nm² at 2.60–2.99 Å", "structure": {"cell_A": [[-1.908, 4.681, 0.0], [-5.723, -4.681, 0.0], [0.0, 0.0, 38.4]], "symbols": "Al Al Ti Al Al Al Ti Al Al Al Ti Al Al Al Ti Al Al Al Ti Al Al Al Ti Al Al Al Ti Al Al Al Ti Al Fe Fe Fe Fe Fe Fe Fe Fe Fe Fe Fe Fe Fe Fe Fe Fe Fe Fe Fe Fe Fe Fe Fe Fe Fe Fe Fe Fe Fe Fe Fe Fe Fe Fe Fe Fe", "substrate_atoms": 32, "positions_from_the_learned_potential_A": [[-1.91, 3.54, 6.92], [-5.73, -2.82, 7.66], [-1.91, 0.01, 8.5], [-1.91, 2.73, 9.43], [-5.73, -3.9, 10.27], [-5.73, -1.16, 11.13], [-1.91, 1.57, 11.99], [-1.91, 4.3, 12.86], [-5.72, -2.33, 13.73], [-1.91, 0.4, 14.59], [-1.91, 3.13, 15.45], [-5.7, -3.5, 16.33], [-5.71, -0.75, 17.19], [-1.92, 1.92, 17.99], [-3.91, 0.02, 19.21], [-5.81, -2.04, 19.59], [-3.82, -1.14, 6.92], [-3.82, 1.86, 7.66], [-5.73, 0.01, 8.5], [-3.82, -1.95, 9.43], [-3.82, 0.78, 10.27], [-1.91, -1.16, 11.13], [-3.82, -3.11, 11.99], [-3.82, -0.38, 12.86], [-3.82, 2.35, 13.73], [-5.73, 0.39, 14.59], [-3.81, -1.55, 15.46], [-3.83, 1.18, 16.32], [-1.91, -0.73, 17.21], [-3.8, -2.73, 18.06], [-7.56, 0.02, 19.08], [-3.72, 2.81, 19.59], [-7.19, 0.32, 31.48], [-2.26, 3.84, 29.5], [-7.19, 0.32, 27.52], [-2.26, 3.84, 25.54], [-7.19, 0.32, 23.56], [-2.26, 3.84, 21.57], [-6.24, -2.02, 31.48], [-1.31, 1.5, 29.5], [-6.24, -2.02, 27.52], [-1.31, 1.5, 25.54], [-6.24, -2.02, 23.56], [-1.31, 1.5, 21.57], [-3.69, -2.02, 31.48], [-4.49, -3.19, 29.5], [-3.69, -2.02, 27.52], [-4.49, -3.19, 25.54], [-3.69, -2.02, 23.56], [-4.49, -3.19, 21.57], [-3.06, 2.67, 31.48], [-3.85, 1.5, 29.5], [-3.06, 2.67, 27.52], [-3.85, 1.5, 25.54], [-3.06, 2.67, 23.56], [-3.85, 1.5, 21.57], [-4.65, 0.32, 31.48], [-5.44, -0.85, 29.5], [-4.65, 0.32, 27.52], [-5.44, -0.85, 25.54], [-4.65, 0.32, 23.56], [-5.44, -0.85, 21.57], [-2.1, 0.32, 31.48], [-2.9, -0.85, 29.5], [-2.1, 0.32, 27.52], [-2.9, -0.85, 25.54], [-2.1, 0.32, 23.56], [-2.9, -0.85, 21.57]], "relaxed_positions_A": [[-1.91, 3.54, 6.92], [-5.73, -2.82, 7.66], [-1.91, 0.01, 8.5], [-1.91, 2.73, 9.43], [-5.73, -3.9, 10.27], [-5.73, -1.16, 11.13], [-1.91, 1.57, 11.99], [-1.91, 4.3, 12.86], [-5.72, -2.33, 13.73], [-1.9, 0.4, 14.62], [-1.91, 3.14, 15.47], [-5.7, -3.48, 16.35], [-5.71, -0.7, 17.24], [-1.91, 1.94, 18.0], [-3.84, 0.0, 19.27], [-5.86, -1.91, 19.64], [-3.82, -1.14, 6.92], [-3.82, 1.86, 7.66], [-5.73, 0.01, 8.5], [-3.82, -1.95, 9.43], [-3.82, 0.78, 10.27], [-1.91, -1.16, 11.13], [-3.82, -3.11, 11.99], [-3.82, -0.38, 12.86], [-3.82, 2.35, 13.73], [-5.72, 0.4, 14.6], [-3.81, -1.54, 15.49], [-3.84, 1.19, 16.34], [-1.92, -0.73, 17.26], [-3.81, -2.71, 18.14], [-7.61, 0.08, 19.1], [-3.67, 2.75, 19.68], [-7.09, 0.32, 31.5], [-2.16, 3.83, 29.52], [-7.09, 0.32, 27.54], [-2.16, 3.85, 25.53], [-7.08, 0.34, 23.48], [-2.13, 3.77, 21.49], [-6.14, -2.02, 31.5], [-1.21, 1.49, 29.52], [-6.14, -2.02, 27.54], [-1.2, 1.51, 25.54], [-6.15, -2.03, 23.51], [-1.26, 1.38, 21.41], [-3.59, -2.02, 31.5], [-4.39, -3.19, 29.52], [-3.59, -2.02, 27.54], [-4.39, -3.2, 25.53], [-3.61, -2.05, 23.52], [-4.35, -3.13, 21.32], [-2.96, 2.66, 31.5], [-3.75, 1.49, 29.52], [-2.96, 2.66, 27.54], [-3.75, 1.5, 25.56], [-2.95, 2.68, 23.55], [-3.78, 1.43, 21.66], [-4.55, 0.32, 31.5], [-5.34, -0.85, 29.52], [-4.55, 0.32, 27.54], [-5.35, -0.87, 25.54], [-4.54, 0.31, 23.6], [-5.32, -0.73, 21.61], [-2.0, 0.32, 31.5], [-2.8, -0.85, 29.52], [-2.0, 0.32, 27.54], [-2.8, -0.85, 25.54], [-1.99, 0.35, 23.54], [-2.8, -0.83, 21.58]], "largest_force_eV_per_A": 0.076}, "run_times": ["structure search with the learned potential PET-MAD and D3 (68 atoms): 88 s on 16 vCPUs (AMD EPYC).", "r²SCAN+rVV10 relaxation of a slab in our DFT code, 5 runs (32 to 68 atoms): 16 to 588 s each on 16 vCPUs (AMD EPYC).", "r²SCAN+rVV10 single point of a slab in our DFT code, 4 runs (32 to 68 atoms): 22 to 519 s each on 16 vCPUs (AMD EPYC, Intel Xeon).", "r²SCAN+rVV10 single point of a slab in our DFT code (68 atoms): 3,472 s on 16 vCPUs (Intel Xeon)."]}